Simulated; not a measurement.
{"property": "capture of carriers at a defect's level", "host": "4H-SiC", "formula": "SiC", "space_group": "P6_3mc", "defect": "Al on a site of C", "symbol": "Al_C", "level": "(+3/+2)", "lies_on": "the quasi-cubic site of C", "series": ["Capture at the levels of Al_C in 4H-SiC", "Capture at the (+3/+2) level of Al_C in 4H-SiC, alone and with a neighbouring defect", "Capture at the (+3/+2) level of defects on a site of C in 4H-SiC", "Capture at the (+3/+2) level of Al on a group-IV site, in several hosts"], "method": "Every value is calculated by DFT, and not measured, in our plane-wave PAW DFT code. Each is under its method's name: the screened hybrid HSE06; DD-r²SCAN, which is r²SCAN with a share of 1/ε∞ = 0.151 of unscreened exact exchange; the middle-range hybrid HISS; or plain r²SCAN, whose gap is too narrow. The cell has 160 sites, on r²SCAN's lattice, with a shifted 2×2×2 k-mesh and smooth cutoffs centred on 390 eV (HSE06, DD-r²SCAN, HISS and r²SCAN). Each charge's start came from a search of many sites, shapes and spins in r²SCAN and HSE06. HSE06 relaxed those starts. To find two states that a downhill path joins, one charge's structure is then given the other charge and relaxed. Each method relaxed both states at those spins, and followed each along the line through the minima, with closed shells kept unpolarised. Lower electronic states were searched for at both minima's structures, and not at the other points. The points take a looser SCF tolerance than the default, which moved a test's energy by under 0.2 meV. Where the carrier leaves its orbital on the defect, the difference of the two curves is extended as a straight line. Levels have Kumagai and Oba's correction (Phys. Rev. B 89, 195205), and count from that method's own band edges. The ions beyond the cell are added, as a second vibration that a point charge displaces, to the relaxation energies, Huang–Rhys factors, light, barriers and cross-sections. Cross-sections follow Alkauskas, Yan and Van de Walle (Phys. Rev. B 90, 075202), on each method's anharmonic curves. All take HSE06's electron–phonon coupling with the bands within 26 meV of the edge, uncorrected for the cell's charge, and a point charge's Sommerfeld factor at HSE06's harmonic mean mass. That analysis is by our own code. There is no spin–orbit coupling, dispersion term, vibrational entropy or narrowing of the gap by vibrations.", "lab_check": {"result": "This kind missed most of the marks that were set before it was compared with measurements. Only its levels passed. The figures are HSE06's, mostly for Si, Ge and GaN, and no gate oxide or silicon nitride was checked.", "levels": "Passed in HSE06 and DD-r²SCAN, and missed in the other two. 55 of 57 were found, and missed by 0.13 eV on average (10% of the gap), and by up to 0.67. DD-r²SCAN's missed by 0.13, HISS's by 0.18 and r²SCAN's by 0.28. Differences within a host missed by 0.14 eV, which is 90% of their mean size, though those over 0.2 eV had the right sign in 93% of pairs. The only three in oxides (Ga₂O₃ and ZnO) were all about 0.4 eV too shallow (34 to 71% of their depth). HSE06's gaps of GaN and AlN are 8% too narrow, and the other hybrids' 5 to 16% too wide. Oxides' gaps may be further off.", "relaxation_energies": "Missed. 20 were too large by 0.17 eV on average (53% of the measured mean), as an offset and not a factor, and the other hybrids' were larger still. In GaN about 0.07 eV of that comes from how the measured ones are defined. Changes within a host were good to 28%, and those over 0.1 eV had the right sign in 96% of pairs. Ten phonon energies were 37% too low, largely as they leave out the ions beyond the cell.", "light": "Missed. All 16 energies were too low, by 0.45 eV on average (17%; DD-r²SCAN's missed by 12% and HISS's by 11%) and by up to 1.3 in ZnO, though changes over 0.2 eV within a host all had the right sign. Ten widths in GaN were within 11% on average, but their order was unreliable.", "cross_sections": "Missed badly. 30 of 44 got a value. The 16 that release under three times their relaxation energy were off by a median factor of 10, and by up to 10⁵. The other 14 were off by a median factor of about 6,000, and by up to 10¹⁰ or more, nearly all too low, as were all 7 at attractive centres.", "barriers": "Missed. The cross-sections' own had a value for only 11, which missed by 0.02 eV on average, or as much as their size. Of the 16 classical barriers on the curves, 8 were under 0.1 eV, and the rest were 0.12 to 2.3 eV. So a high barrier or a small cross-section here doesn't show that the real capture is slow."}, "known_error": "A random sample, of 69 levels of 25 defects, was repeated in HSE06 in a cell about twice as large, at one k-point. In gaps over 2 eV the levels moved by 0.3% of the gap on average, the relaxation energies by 1.5% of their mean and the barriers by 5% of theirs. In narrower gaps those were 1.3%, 7% and 27%, the last mostly in a few cases. Cross-sections typically moved under twofold, but at worst by over 10⁵ (in Ge). By the later, fuller set of those repeats, about one in nine distances between the minima, and one in seven Huang–Rhys factors, moved by 10% or more. Searching 26 crossings in all coordinates changed their barriers by about 20% of their mean, and lowered 5 by over 0.1 eV. In a small cell, VASP's HSE06 repeated 172 sums of the two relaxation energies to 0.3% of their mean in the wider gaps, and to 0.5% in the narrower. In one more it ended in another electronic state, and was 55% higher. A barrier that rests on an extended curve is rough. Searching 47 defects again, with three times the random moves, found a state that was over 0.1 eV lower at 5 of their 154 stable charges (3%), all in oxides.", "definitions": "Q is the mass-weighted distance along the straight line from the higher charge's minimum (x = 0) to the lower's (x = 1). A charge's relaxation energy is its energy at the other's structure above its own minimum. Its phonon energy is from the cell's curvature along Q about that minimum, and its Huang–Rhys factor counts the phonons in its relaxation. A barrier on the curves is the least classical energy at which the two states meet, with the carrier at its band's edge. Tunnelling or a crossing off the line can make a real activation energy far lower, and a repulsive centre's field adds to it. Marcus's is (released − λ)²/4λ, for the mean relaxation energy λ, where the two are within twofold. A capture is inverted if it releases more than the final charge's relaxation energy. Light's energies are vertical ones, between the level and that band's edge. They're given where they lie in the gap and both charges keep the carrier on the defect, and don't show that it glows. A width is at half height, for a Gaussian. It takes one vibration along the line for all those in the cell, and so is narrower than they would give wherever soft and stiff ones both take part. A cross-section is for direct capture by many phonons alone, into one final structure, and is the coefficient over √(3kT/m), with the density-of-states mass. It leaves out capture through excited or hydrogen-like states, other vibrations, Auger capture and light, so a real one can be far larger. The carrier is taken to be in its band, though many oxides trap holes by themselves. A host's atom between the sites, with an empty site beside it, has sometimes just swung aside by about 1 Å, with its bonds whole. A small v is a vacancy.", "notes_with_values_in_HSE06_unless_they_name_another_method": ["Some of these results are doubtful; see the notes after them."], "band_gap_eV": {"HSE06": 3.14, "DD-r²SCAN": 3.5, "HISS": 3.68, "r²SCAN": 2.61}, "level_above_valence_band_eV": {"HSE06": 0.65, "DD-r²SCAN": 0.81, "HISS": 0.9, "r²SCAN": 0.32}, "distance_between_the_minima_u½Å": {"HSE06": 1.16, "DD-r²SCAN": 1.18, "HISS": 1.23, "r²SCAN": 1.11}, "longest_move_of_an_atom_Å": {"HSE06": 0.15, "DD-r²SCAN": 0.15, "HISS": 0.17, "r²SCAN": 0.14}, "part_of_each_relaxation_energy_from_ions_beyond_the_cell_eV": 0.09, "states": [{"charge": 3, "net_spin_μB": 2, "structure_in_HSE06": "One Si lies between the sites, with 4 C at 1.84 to 1.94 Å, 1 Al at 2.33 Å and 3 Si at 2.44 Å. One Al lies 0.64 Å from a 4-fold site of C, with 4 Si at 2.33 to 2.41 Å and 3 C at 2.58 to 2.59 Å. A 4-fold site of Si is empty, 1.09 Å from the Si and 1.25 Å from the Al. Those two atoms are 2.33 Å apart.", "relaxation_energy_eV": {"HSE06": 0.44, "DD-r²SCAN": 0.45, "HISS": 0.49, "r²SCAN": 0.4}, "phonon_energy_meV": {"HSE06": 46, "DD-r²SCAN": 46, "HISS": 47, "r²SCAN": 46}, "Huang_Rhys_factor": {"HSE06": 8.3, "DD-r²SCAN": 8.5, "HISS": 9.3, "r²SCAN": 7.5}}, {"charge": 2, "net_spin_μB": 1, "structure_in_HSE06": "One Si lies between the sites, with 4 C at 1.83 to 1.99 Å, 1 Al at 2.39 Å and 3 Si at 2.46 to 2.47 Å. One Al lies 0.53 Å from a 4-fold site of C, with 4 Si at 2.26 to 2.39 Å and 3 C at 2.62 to 2.79 Å. A 4-fold site of Si is empty, 1.02 Å from the Si and 1.37 Å from the Al. Those two atoms are 2.39 Å apart.", "relaxation_energy_eV": {"HSE06": 0.46, "DD-r²SCAN": 0.48, "HISS": 0.53, "r²SCAN": 0.43}, "phonon_energy_meV": {"HSE06": 50, "DD-r²SCAN": 50, "HISS": 50, "r²SCAN": 49}, "Huang_Rhys_factor": {"HSE06": 8.3, "DD-r²SCAN": 8.6, "HISS": 9.5, "r²SCAN": 7.6}}], "electron_capture": {"reaction": "Al_C(+3) + e⁻ → Al_C(+2)", "centre": "attractive", "energy_released_eV": {"HSE06": 2.49, "DD-r²SCAN": 2.69, "HISS": 2.78, "r²SCAN": 2.28}, "barrier_rests_on_an_extended_curve_in": "HSE06, DD-r²SCAN, HISS and r²SCAN", "barrier_on_the_curves_eV": {"HISS": "over 2.5"}, "Marcus's_barrier_eV": {"HSE06": 2.31, "DD-r²SCAN": "over 2.5", "HISS": "over 2.5", "r²SCAN": 2.1}, "emitted_light_eV": {"HSE06": 2.03, "DD-r²SCAN": 2.21, "HISS": 2.25, "r²SCAN": 1.85}, "its_width_at_0_K_eV": {"HSE06": 0.4, "DD-r²SCAN": 0.4, "HISS": 0.4, "r²SCAN": 0.38}, "absorbed_light_that_frees_the_carrier_eV": {"HSE06": 2.92, "DD-r²SCAN": 3.14, "HISS": 3.27}, "doubts_on_the_cross_section": "In HSE06 the capture releases over three times its relaxation energy, where one vibration gives far too little, and other routes usually take over. An attractive centre often captures much faster through its hydrogen-like states.", "direct_multiphonon_cross_section_at_300_K_cm²": {"HSE06": "under 1e-24", "DD-r²SCAN": "under 1e-24", "HISS": "under 1e-24", "r²SCAN": "under 1e-24"}, "in_HSE06": {"coupling_eV_per_u½Å": 0.01, "coupling_taken_at": "Al_C(+2)", "Sommerfeld_factor_at_300_K": 28.0}}, "hole_capture": {"reaction": "Al_C(+2) + h⁺ → Al_C(+3)", "centre": "repulsive", "energy_released_eV": {"HSE06": 0.65, "DD-r²SCAN": 0.81, "HISS": 0.9, "r²SCAN": 0.32}, "barrier_on_the_curves_eV": {"HSE06": 0.03, "DD-r²SCAN": 0.08, "r²SCAN": 0.0}, "Marcus's_barrier_eV": {"HSE06": 0.02, "DD-r²SCAN": 0.06, "HISS": 0.08, "r²SCAN": 0.0}, "emitted_light_eV": {"HSE06": 0.22, "DD-r²SCAN": 0.36, "HISS": 0.41}, "absorbed_light_that_frees_the_carrier_eV": {"HSE06": 1.12, "DD-r²SCAN": 1.29, "HISS": 1.43, "r²SCAN": 0.75}, "doubts_on_the_cross_section": "A point charge overstates the repulsion of so heavy or weakly screened a carrier.", "direct_multiphonon_cross_section_at_300_K_cm²": {"HSE06": 1.4e-19, "DD-r²SCAN": 5.5e-20, "HISS": 4.3e-20, "r²SCAN": 1.9e-19}, "its_range_among_the_hybrids_in_decades": 0.5, "in_HSE06": {"coupling_eV_per_u½Å": 0.045, "coupling_taken_at": "Al_C(+3)", "Sommerfeld_factor_at_300_K": 2.2e-05, "coefficient_at_300_K_cm³_per_s": 1.3e-12, "cross_section_cm²": {"150 K": 4.9e-21, "450 K": 6.8e-19}, "its_activation_energy_near_300_K_eV": 0.11}}, "agreement_between_methods": {"the_level_lies": {"in the gap's lower half": "HSE06, DD-r²SCAN, HISS and r²SCAN"}, "the_lower_barrier_on_the_curves_is": {"the hole's": "HSE06, DD-r²SCAN, HISS and r²SCAN"}, "the_electron's_capture_is": {"inverted": "HSE06, DD-r²SCAN, HISS and r²SCAN"}, "the_hole's_capture_is": {"inverted": "HSE06, DD-r²SCAN and HISS", "not inverted": "r²SCAN"}, "range_of_λ_among_the_hybrids_as_percent_of_its_mean": 13}, "atoms_in_HSE06": {"orbital_that_takes_the_carrier": "By Löwdin's projections at x = 0.5 and one k-point, which can make like atoms differ, it has 24% on Al1 (mostly p), 22% on Si2 (mostly p), 8% on Si4 (mostly p) and 5% on C6 (mostly p), and 8% on the half of the atoms that is furthest from the defect.", "bonds_and_near_distances_that_change_most_Å_from_+3_to_+2": ["Si2–Al1 2.406 → 2.261", "Si4–Al1 2.407 → 2.344", "Si1–Al1 2.333 → 2.390", "Si1–C4 1.936 → 1.986", "Si8–C6 1.890 → 1.847", "Si7–C1 1.974 → 1.934"], "columns": "atom | place at x = 0, in Å from the defect's middle | move to x = 1, in Å | moments at x = 0 and 1, in μB | Bader charges likewise", "nearest_atoms": ["Si1 | 0.00 0.00 -1.14 | -0.02 -0.02 0.06 | 0.01 0.01 | 2.81 2.78", "Al1 | 0.01 0.00 1.19 | 0.07 0.06 0.12 | 0.39 0.20 | 1.90 1.96", "C1 | -1.55 -0.89 -0.67 | -0.04 -0.02 -0.04 | 0.01 0.00 | -2.88 -2.87", "C2 | 1.54 -0.89 -0.67 | 0.01 0.00 0.00 | 0.01 0.01 | -2.88 -2.87", "C3 | 0.00 1.78 -0.67 | 0.00 0.00 0.01 | 0.01 0.01 | -2.88 -2.88", "C4 | 0.00 0.00 -3.08 | -0.01 0.00 0.01 | 0.00 0.00 | -2.94 -2.92", "Si2 | 1.74 1.00 2.53 | 0.02 0.00 -0.04 | 0.23 0.02 | 1.91 1.52", "Si3 | 0.00 -2.00 2.52 | -0.04 0.02 -0.02 | 0.23 0.19 | 1.91 1.84", "Si4 | -1.74 1.00 2.52 | -0.01 -0.05 -0.02 | 0.23 0.15 | 1.91 1.77", "Si5 | 1.66 -0.96 -2.64 | -0.01 0.01 0.01 | 0.00 0.00 | 2.83 2.83", "Si6 | 0.00 1.92 -2.64 | 0.00 -0.02 0.02 | 0.00 0.00 | 2.83 2.83", "Si7 | -1.67 -0.96 -2.64 | -0.01 0.00 0.00 | 0.00 0.00 | 2.83 2.84", "C5 | 1.56 2.72 1.83 | 0.04 0.04 0.01 | 0.06 0.01 | -2.83 -2.86", "C6 | 3.13 -0.01 1.83 | 0.07 0.01 0.01 | 0.06 0.00 | -2.83 -2.87", "Si8 | 4.66 0.89 2.47 | 0.02 0.00 0.00 | 0.02 0.00 | 2.86 2.88"]}, "curves_in_HSE06": {"columns": "x | Q in u½Å | the cell's energy in eV above its own minimum, of Al_C(+3) | of Al_C(+2). Brackets mark a point that the curve leaves out, as one charge's electrons are changing their state there or before it, and a dash one that wasn't obtained.", "points": ["-2.81 | -3.26 | 2.608 | –", "-2.06 | -2.39 | 1.400 | –", "-1.34 | -1.56 | 0.597 | –", "-0.64 | -0.74 | 0.137 | (0.736)", "0.00 | 0.00 | 0.000 | 0.374", "0.25 | 0.29 | 0.021 | 0.214", "0.50 | 0.58 | 0.086 | 0.096", "0.75 | 0.87 | 0.194 | 0.024", "1.00 | 1.16 | 0.347 | 0.000", "1.60 | 1.86 | 0.899 | 0.148", "2.20 | 2.56 | 1.721 | 0.613", "2.79 | 3.25 | (2.792) | 1.413", "3.40 | 3.95 | (4.115) | 2.614"]}, "host_crystal": {"primitive_cell_Å": ["3.0779 0.0000 0.0000", "-1.5390 2.6655 0.0000", "0.0000 0.0000 10.0772"], "supercell_matrix": [[0, 4, 0], [2, -1, -1], [-5, -2, 0]], "nearest_image_Å": 12.3, "means_over_directions_in_r²SCAN": {"optical_permittivity": 6.64, "static_permittivity": 10.0, "mean_longitudinal_optical_phonon_meV": 121}, "masses_of_one_band_and_valley_in_HSE06": {"electron": {"density_of_states": 0.35, "harmonic_mean": 0.34}, "hole": {"density_of_states": 1.6, "harmonic_mean": 0.68}}}, "notes_on_the_results": {"notes_with_values_in_HSE06_unless_they_name_another_method": ["In the search for starts Al_C(+3) had another spin within 0.1 eV, so its spin is undecided.", "The search for starts, in HSE06 or r²SCAN, met a state well under its own lowest Al_C(+2), at this charge or another, in which the host had rearranged further or another defect had formed. That state wasn't taken as a start."]}, "run_times": ["HSE06 relaxation and search for lower electronic states in our DFT code, 3 runs (160 atoms): 22 to 32 s each on one H100.", "HSE06 in our DFT code: both charges' relaxations, the points of both curves, and the searches for lower electronic states (160 atoms): 187 s on one H100.", "HSE06 relaxation of the perfect supercell, and band edges in the primitive cell, in our DFT code (160 atoms): 12 s on one H200.", "HSE06 electron–phonon couplings with the band edges in our DFT code (160 atoms): 129 s on one H100.", "DD-r²SCAN in our DFT code: both charges' relaxations, the points of both curves, and the searches for lower electronic states (160 atoms): 392 s on one H100.", "DD-r²SCAN relaxation of the perfect supercell, and band edges in the primitive cell, in our DFT code (160 atoms): 15 s on one H100.", "HISS in our DFT code: both charges' relaxations, the points of both curves, and the searches for lower electronic states (160 atoms): 254 s on one H100.", "HISS relaxation of the perfect supercell, and band edges in the primitive cell, in our DFT code (160 atoms): 33 s on one H200.", "r²SCAN in our DFT code: both charges' relaxations, the points of both curves, and the searches for lower electronic states (160 atoms): 1,195 s on 32 vCPUs (Intel Xeon).", "r²SCAN relaxation of the perfect supercell, and band edges in the primitive cell, in our DFT code (160 atoms): 17 s on 32 vCPUs (AMD EPYC)."]}